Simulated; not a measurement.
{"formula": "YCuS2", "space_group": "P2_1/c", "property": "relaxed structure and formation energy", "method": {"name": "r²SCAN", "program": "dft", "known_error": "On compounds other than oxides and halides in our tests, it missed measured formation enthalpies by 0.06 eV per atom and volumes by 1.6% on average. Its competing phases and elements may have used any of our builds. Put on one zero, their energies agreed within 0.13 meV per atom in nine of ten, but about one magnetic run in fifty ended in another state."}, "notes": ["A learned potential took the relaxation's first steps, and DFT finished it. No distortion of lower symmetry was looked for, except any that an order of spins or orbitals brings, so the crystal may be unstable against one.", "The hull is built from a list of measured and predicted phases of these elements, in the same method. Most of those were relaxed by a learned potential and then loosely by DFT, which in a few left the potential's cell as it was.", "In our tests the cohesive energies of 22 transition metals missed by 0.4 eV per atom on average, and a compound carries its elements' errors in proportion.", "A label such as S1 counts that element's sites, in the structure's order.", "The formation energy is relative to hcp Y (ferromagnetic in r²SCAN, unlike the real metal; the moments lower that metal by about 40 meV per Y atom), fcc Cu and orthorhombic S₈.", "r²SCAN puts Cu's and Ag's filled d levels too high, so such a compound's gap is typically 0.6 to 1.1 eV too narrow, and can close."], "caution": "Some of these results are doubtful; see the notes after them.", "values": {"formation_energy_eV_per_atom": -1.604, "energy_above_hull_meV_per_atom": 0, "cohesive_energy_eV_per_atom": 5.09, "band_gap_eV": 1.54, "gap_is_direct": true, "least_direct_gap_eV": 1.54, "density_g_per_cm3": 4.84, "volume_Å3_per_atom": 18.58, "magnetic_order": "none", "dimensions_of_bonding": 3, "is_polar": false, "nearest_neighbours_Å": {"Cu–S": 2.3, "Y–S": 2.76}, "neighbours": {"Y": "7 S at 2.76 to 3.00 Å and 3 Cu (1 at 3.18, 1 at 3.26 and 1 at 3.28 Å)", "Cu": "4 S (2 at 2.30, 1 at 2.39 and 1 at 2.43 Å), 1 Cu at 2.51 Å and 3 Y (1 at 3.18, 1 at 3.26 and 1 at 3.28 Å) [CuS₄ tetrahedron, angles 102 to 117°]", "S1": "1 Cu at 2.30 Å and 4 Y (2 at 2.76, 1 at 2.79 and 1 at 2.85 Å)", "S2": "3 Cu (1 at 2.30, 1 at 2.39 and 1 at 2.43 Å) and 3 Y (1 at 2.79, 1 at 2.82 and 1 at 3.00 Å)"}, "shortest_distances_of_other_pairs_Å": {"Y–Y": 3.92}, "lowest_mixture_of_other_formulas": [{"formula": "YCu3S3", "space_group": "R-3", "share_of_atoms": 0.583, "formation_energy_eV_per_atom": -1.014, "structure_is_from": "the Materials Project"}, {"formula": "Y2S3", "space_group": "Ia-3", "share_of_atoms": 0.417, "formation_energy_eV_per_atom": -2.408, "structure_is_by_analogy": true}], "energy_above_that_mixture_meV_per_atom": -9}, "measured": ["Measured on YCuS2 (Pnma): volume 21.06 Å³/atom (diffraction)."], "structure": {"cell": {"a": 6.38, "b": 6.99, "c": 6.725, "beta": 97.47}, "sites": [["Y", "4e", 0.1936, 0.0494, 0.3027], ["Cu", "4e", 0.4154, 0.6563, 0.4451], ["S", "4e", 0.0748, 0.7268, 0.4965], ["S", "4e", 0.4117, 0.1155, 0.7198]], "relaxed_in": "r²SCAN", "before_relaxation": {"source": "a calculated one from the Alexandria database", "space_group": "P2_1/c", "cell": {"a": 6.373, "b": 7.02, "c": 6.767, "beta": 97.14}, "sites": [["Y", "4e", 0.1934, 0.0478, 0.3009], ["Cu", "4e", 0.419, 0.6614, 0.4502], ["S", "4e", 0.0735, 0.7268, 0.4968], ["S", "4e", 0.4086, 0.1138, 0.7196]]}}, "notes_on_the_results": {"notes": ["Through its 7 S, Y shares edges with 7 Y and 4 Cu, and corners with 4 Y and 5 Cu. Through its 4 S, Cu shares edges with 4 Y and 1 Cu, and corners with 5 Y and 4 Cu (Cu–S–Cu 100 to 151°).", "The Y₂S₃ in the mixture lies 9 meV per atom below a measured form, which is in space group P2_1/m (COD 4030479).", "Another structure of this formula, one from the Materials Project in space group Pnma, lies 1 meV per atom above the crystal, which counts as a tie, and its volume is about 12% larger.", "The relaxed crystal is itself among the listed phases, one built by analogy with a form of TbCuS₂.", "No moments survive from a start with parallel spins.", "The band gap is direct, at Γ."]}, "run_times": {"relaxation_and_ground_state": ["The learned potential PET-MAD, first guess at the structure, which DFT may not use (16 atoms): 11 s on 4 vCPUs (AMD EPYC).", "r²SCAN single point (16 atoms, 36 k-points, spin-polarised): 17 s on 4 vCPUs (AMD EPYC).", "r²SCAN single point (16 atoms, 126 k-points): 9 s on 16 vCPUs (AMD EPYC).", "r²SCAN relaxation (16 atoms, 36 k-points, 6 steps): 11 s on 16 vCPUs (AMD EPYC).", "r²SCAN single point with band energies (16 atoms, 36 k-points, bands at 88 k-points): 10 s on 16 vCPUs (AMD EPYC).", "r²SCAN single point with band energies (16 atoms, 36 k-points, bands at 5 k-points): 12 s on 4 vCPUs (AMD EPYC).", "Together these used 11 vCPU-minutes."]}}